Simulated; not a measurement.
{"formula": "MnNiSb6", "space_group": "C2/m", "property": "orbital make-up of the electronic states", "method": {"name": "r²SCAN, with Löwdin's projections of the states", "program": "our DFT code", "known_error": "In our tests on 61 crystals, our DFT code and VASP agreed within 0.05 eV on a centre and 1 point on a share nine times in ten, but another choice of orbitals often changes a share by 10 to 60% of itself, and typically moves a centre by 0.1 eV, or by 0.3 for an early metal's d and 0.7 for a metal's p."}, "notes": ["Our DFT code projects the states on free atoms' orbitals, made orthogonal by Löwdin's method, and our own script averages over energy, so counts and shares are approximate.", "A shell's centre is the mean energy of the middle 80% of its filled states, over all its element's atoms, and its marks are the means around their 10% and 90% points. Its count includes its share of the bonds, so a formally empty shell has one too.", "Energies are from the Fermi level, and states are counted down to −12 eV, or −17 for Sb 5s and Sb 5p. A shell may have gaps between its marks, so its centre is a mean and needn't be a level. Weight in a distant band can pull a mark far out, and the centre too.", "Densities of states are of both spins, and are converged to about 5%, except beside narrow peaks and in dips. Those at the Fermi level are averaged over about 0.1 eV, so beside a steep edge they take in its tail.", "The rest of the states lies in shells that aren't named, such as most elements' outer s, or in no orbital, as between the atoms. Most metals' empty p shells aren't projected on, so their neighbours' counts and shares take in part of that weight.", "These states are calculated without spin–orbit coupling, which would split Sb 5p.", "The remaining notes are on the crystal's structure and ground state.", "r²SCAN can give a metal moments that are too large, or that the real one lacks, and can choose the wrong order."], "values": {"filled_shells": {"Mn 3d": {"electrons_per_atom": 5.6, "centre_eV": -3.25, "lower_mark_eV": -4.5, "upper_mark_eV": -1.3}, "Ni 3d": {"electrons_per_atom": 8.9, "centre_eV": -2.53, "lower_mark_eV": -3.7, "upper_mark_eV": -1.5}, "Sb 5s": {"electrons_per_atom": 1.8, "centre_eV": -9.56, "lower_mark_eV": -11.9, "upper_mark_eV": -4.9}, "Sb 5p": {"electrons_per_atom": 3.3, "centre_eV": -3.33, "lower_mark_eV": -7.3, "upper_mark_eV": -1.2}}, "states_at_the_fermi_level_per_eV_per_atom": 0.44, "mean_states_per_eV_per_atom_in_ranges_from_the_fermi_level": {"−1.5 to 0 eV": 0.39, "−0.3 to 0 eV": 0.4, "0 to 0.3 eV": 0.4, "0 to 1.5 eV": 0.6}, "shares_at_the_fermi_level_percent": {"Sb 5p": 52, "Mn 3d": 17, "Ni 3d": 15, "Sb 5s": 11, "the rest": 5}, "states_at_the_fermi_level_per_eV_per_atom_of_its_element": {"Mn 3d": 0.61, "Ni 3d": 0.54, "Sb 5s": 0.063, "Sb 5p": 0.31}}, "structure": {"cell": {"a": 13.137, "b": 9.338, "c": 9.366, "beta": 134.62}, "sites": [["Mn", "4e", 0.25, 0.25, 0], ["Ni", "4f", 0.25, 0.25, 0.5], ["Sb", "4i", 0.165, 0, 0.5084], ["Sb", "4i", 0.1529, 0, 0.8065], ["Sb", "8j", -0.0069, 0.3444, 0.6521], ["Sb", "8j", 0.1552, 0.1597, 0.1635]], "relaxed_in": "r²SCAN", "starting_structure": "a calculated one from the Alexandria database"}, "ground_state": {"method": "r²SCAN", "program": "our DFT code", "energy_above_hull_meV_per_atom": 42, "magnetic_order": "antiferromagnetic"}, "notes_on_the_results": {"notes": ["Within 1.5 eV of the Fermi level the density of states, per eV and atom and averaged over about 0.1 eV, is highest (0.96) at the lower end of that range. Within 1.5 eV of the Fermi level it is lowest (0.10) at −0.85 eV."]}, "run_times": {"this_property": ["Our DFT code, r²SCAN single point with density of states (16 atoms, 6×6×6 k-mesh, 10×10×10 k-mesh for the density of states, spin-polarised): 4.2 min on 16 vCPUs (AMD EPYC)."]}}